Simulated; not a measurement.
{"film": "amorphous In–Ga–Zn oxide (In:Ga:Zn = 1:3:2)", "defect": "one F in place of an O", "series": "F atoms in place of O in amorphous In–Ga–Zn oxide (In:Ga:Zn = 1:3:2), from site to site", "method": "Plane-wave PAW DFT in our DFT code, at the one k-point (¼, ¼, ¼) and at the film's own fixed lattice. r²SCAN found the structures, with the middle of a smooth cutoff at 330 eV in the searches and then at 540 eV. HSE06, DD-PBE0 and HISS are single points at those structures, at 510 eV. DD-PBE0 has 1/ε∞ = 0.294 of exact exchange, by the film's calculated ε∞, and HISS is a double range-separated hybrid. An even number of electrons was relaxed without spin, and then tested for a lower magnetic state in r²SCAN, but not in the hybrids. \"HSE06, relaxed\" is no single point, but has each structure converged again in HSE06. At each charge DFT relaxed starting structures about the site. Where a first round of those gave a form of the wanted sort, with an even number of electrons, a learned potential proposed more. The lowest form of that sort was taken, which needn't be the lowest in the cell. Where hops were searched, it then settled, step by step, into any lower minimum that it reaches with its charge kept, either over less than 0.2 eV or, if that minimum is no hop away, by a way no higher than its lowest hop. The film wasn't annealed about it. At +1 it's the ion F⁻ at the chosen O's site, or within 2.5 Å of it. At −1, r²SCAN searched for a form that traps two further electrons on metals, of which one lies within 4.2 Å of that site or of the ion. Where there is none, or the level (+1/−1) lies over the conduction edge, it's a shallow donor as far as this search shows, and any such trap is at most metastable. Its starts had the ion at or beside its site, so that form and level are for an ion that has had no time to diffuse away. Parting into a neutral vacancy and a distant ion is often lower, and is estimated apart, where both were calculated. That adds the vacancy's formation energy to that of the added ion that is its cell's lowest in r²SCAN, with no interaction or barrier. Charge 0 wasn't searched, since all three traps of one electron that we tested gave it to the band in a larger cell. A formation energy has the Fermi level at the same method's conduction edge, counts F from ½F₂ and O from ½O₂ at rest, and has Kumagai and Oba's correction for a charge's images. A level (q/q′) is the Fermi level at which those charges' lowest forms tie. Unless they say otherwise, levels are counted from the same method's conduction edge in the perfect cell, with its atoms at rest, so a positive one is in the band. The valence edge is that cell's highest filled level, and a level under it means that the holes would rather be in the band. Two charges' forms may lie at different places, and what is calculated from both then includes the energy of that move. The edges are from a 2×2×2 mesh through Γ. Electrons that spread over more than a quarter of the atoms are the band's, and give no value. Atoms' charges and spins, lengths and harmonic wavenumbers are r²SCAN's, the last with all but the defect's own atoms held. A free energy adds the ideal gases, those atoms' modes and an O₂'s spin states, less the chosen O's three modes for each O of the film that those atoms include or replace, and no other change in the film's vibrations or edges. To see whether the glass itself had relaxed, each of r²SCAN's forms was undone and relaxed, which can miss a gain. A form one hop away wasn't, and may include one. It's the end of a hop that was recorded, and others may end lower. In, Ga and Zn count as bonded to O, F or N within 2.65, 2.35 and 2.5 Å, and to Cl within 0.35 more. Two anions are bonded within 2.1 Å, or 2.3 with Cl. A metal's count of O leaves out an added O₂. Its bond to O is broken or made if it passes that length by 0.15 Å on both sides. Coordinates are in Å from the middle of the defect's anions, or from the O that has most of a lone hole, as are a form's distances to the chosen site and to other forms. The film's change leaves out any atom that is added or taken out, with its bonds.", "film's_making": "The film is modelled by 8 cubic, periodic and stoichiometric cells of 168 atoms, with no surface and no hydrogen of their own. A learned potential cooled each from a melt, at 10 K/ps from 1,900 to 700 K, at no pressure. r²SCAN relaxed the cells to zero pressure, though a cube keeps a shear stress of about 1 GPa, and aged them: it put a vacancy (neutral, and +2) or a proton at each O, or a hydride beside each metal atom, relaxed, undid that and relaxed again, and kept any form that was over 0.04 eV lower with no O–O or metal–metal bond. A wider search can still find lower ones. A sputtered or ALD film isn't made so, and its structure may differ.", "known_errors": "At 30 sites of ten such defects in three compositions, r²SCAN's search was repeated with up to twice the starts and other random shakes. Of their 55 forms, 51 kept their energy within 0.05 eV. The other four differed by 0.3 to 0.5 eV (20 to 35% of r²SCAN's mean gap), two each way, so a search can miss a lower form. The two that fell were among the five traps beside F or Cl, so the level (+1/−1) may well be too high, there by 0.15 eV. In cells four times as large, relaxed again in r²SCAN at the lower cutoff and with no new search, 55 formation energies moved by 0.13 eV, and 39 levels by 0.12 (root mean squares; both about 9% of that gap). Those of charged added O, of two holes and of two trapped electrons moved by up to 0.5. At the same structures, 16 r²SCAN levels differed in VASP by 0.04 eV, and 47 formation energies by 0.08 (root mean squares; 3 and 6% of that gap). From each method's conduction edge, 27 two-electron levels of added O, and of N, F or Cl in an O's place, lay on average 0.60 eV higher in r²SCAN than in the RPA with G₀W₀'s edge, and 0.42 higher in HSE06 (20 and 14% of G₀W₀'s gap). DD-PBE0's and HISS's differed from the RPA's by 2 and 4% of it (root mean squares).", "lab_check": "No energy or level of this defect in an amorphous film was compared with a measurement, so those and their trends with composition are unchecked. In crystals, the enthalpies of making ZnF₂ and GaF₃ from their metals' oxides and F₂, with O₂ given off, were compared with measured ones, at 298 K and with r²SCAN's harmonic modes. HSE06's were 2.5% off (0.05 eV for each F; a root mean square), within our bar of 0.2 eV, r²SCAN's and DD-PBE0's 3%, and HISS's 6%. In crystalline In₂O₃ and ZnO, r²SCAN's search found no form that traps further electrons. That agrees with measured films of In₂O₃ and (Mg,Zn)O, in which F is a shallow donor, though most of their F gives no carrier. HSE06's gap of amorphous InGaZnO₄ is 21% under measured ones, and DD-PBE0's and HISS's are 8 to 9% over.", "cell": {"atoms": "In12 Ga36 Zn24 O96", "side_Å": 12.78, "film's_density_g/cm³": 5.48}, "site": "cell 3, site 142 (In2GaZn), an O that was chosen at random, apart from its cell's others", "that_O_in_the_perfect_film": {"its_metals_(and_how_many_O_each_has)": "Ga at 1.85 Å (4 O), In at 2.06 Å (5 O), In at 2.12 Å (5 O), Zn at 2.47 Å (5 O)", "Bader_charge_e": -1.31, "electron's_potential_energy_over_the_mean_at_O_eV": -0.04, "atoms_within_3.5_Å_of_it_xyz": "O 0.00 0.00 0.00; Ga -0.81 -1.65 -0.20; In 1.58 0.64 -1.17; In -0.45 0.90 1.87; Zn -2.17 0.79 -0.88; O -1.46 2.24 0.30; O -2.54 -0.99 -0.16; O 2.14 -2.07 -0.41; O -0.43 -2.74 1.22; O 0.86 2.64 -1.36; O 3.06 0.43 0.25; O -0.49 -2.50 -1.78; O -2.16 -0.12 2.49; O -1.86 0.28 -2.72; O 0.99 -0.06 3.19; O 1.12 2.36 2.15; O 1.03 0.50 -3.19"}, "cell's_gap_eV": {"r²SCAN": 1.78, "HSE06": 2.94, "DD-PBE0": 4.08, "HISS": 3.87, "HSE06, relaxed": 3.0}, "calculated_static_permittivity_in_the_correction": 11.3, "charges": [{"charge": "+1", "starting_structures": "22", "it_is": "a fluoride ion", "its_anions": [{"atom": "F", "its_metals_(and_how_many_O_each_has)": "In at 2.11 Å (5 O), In at 2.16 Å (4 O), Ga at 2.31 Å (4 O)", "Bader_charge_e": -0.79}], "from_the_chosen_site_Å": 0.53, "film's_change": {"furthest_move": "O by 1.91 Å", "move_over_0.5_Å": "9 O and 2 Zn", "bonds_broken": "1 In–O, 3 Ga–O and 3 Zn–O", "bonds_made": "3 In–O, 3 Ga–O and 3 Zn–O"}, "atoms_within_3.5_Å_xyz": "F 0.00 0.00 0.00; In -0.62 1.09 1.70; In 1.23 0.48 -1.71; Ga -1.08 -1.83 -0.91; O 0.06 -1.19 -2.23; O -1.46 2.23 -0.25; Zn -2.26 0.85 -1.42; O -2.60 -0.87 -0.66; O 1.00 0.06 2.75; O -0.53 -2.85 0.48; O 2.86 0.53 -0.44; O -2.25 -0.13 2.05; O 1.07 2.45 1.68; O 2.21 -2.15 -0.97; O 0.88 2.60 -1.87", "its_own_atoms'_wavenumbers_cm⁻¹": [462, 257, 196], "formation_energy_eV": {"r²SCAN": -1.19, "HSE06": -0.86, "DD-PBE0": -0.44, "HISS": -0.71}, "of_which_the_images'_correction_in_r²SCAN_eV": 0.08, "to_add_for_a_free_energy_eV": {"against": "1 bar of F₂ and 0.2 bar of O₂"}}, {"charge": "−1", "starting_structures": "47, of which 31 shared their charge with a band, or had no bond to hold it", "it_is": "a fluoride ion, with two electrons trapped near it", "its_anions": [{"atom": "F", "its_metals_(and_how_many_O_each_has)": "Ga at 1.89 Å (3 O), In at 2.20 Å (3 O), In at 2.57 Å (5 O)", "Bader_charge_e": -0.8}], "trapped_electrons": {"of_the_highest_filled_level": "In with 2 O has 22% (and gains 0.73 e), In with 3 O has 15% (and gains 0.40 e)", "closest_of_those_metals": "In–In at 2.83 Å, against 3.65 in the perfect film"}, "from_the_chosen_site_Å": 1.96, "film's_change": {"furthest_move": "O by 0.98 Å", "move_over_0.5_Å": "1 O, 1 Zn, 2 In and 1 Ga", "bonds_broken": "2 Zn–O", "bonds_made": "2 Ga–O and 2 Zn–O"}, "atoms_within_3.5_Å_xyz": "F 0.00 0.00 0.00; Ga -1.10 -0.98 1.18; In 1.02 1.80 0.74; O -0.72 -2.32 -0.01; O 0.96 1.79 -1.52; In 1.36 -2.17 -0.28; O 2.10 -0.98 1.29; Zn -2.03 -0.55 -1.64; O -2.01 1.42 -1.21; O -2.50 0.14 1.42; Zn 0.95 0.22 -2.88; Zn -2.31 1.91 0.64; O 2.18 -1.04 -1.98; O -0.71 -0.78 -3.00; O -0.49 -1.54 2.82", "its_own_atoms'_wavenumbers_cm⁻¹": [479, 282, 219], "trapped_electrons'_Kohn–Sham_level_from_the_conduction_edge_eV": {"r²SCAN": -1.06, "HSE06": -1.78, "DD-PBE0": -2.79, "HISS": -2.39, "HSE06, relaxed": -1.86}, "formation_energy_eV": {"r²SCAN": 0.84, "HSE06": 0.63, "DD-PBE0": 0.18, "HISS": 0.44, "HSE06, relaxed": 0.6}, "of_which_the_images'_correction_in_r²SCAN_eV": 0.03, "to_add_for_a_free_energy_eV": {"against": "1 bar of F₂ and 0.2 bar of O₂", "100 °C": -0.06}}], "between_the_charges'_forms_in_r²SCAN_Å": {"+1 and −1": 2.4}, "levels_from_the_conduction_edge_eV": {"(+1/−1)": {"r²SCAN": 1.02, "HSE06": 0.75, "DD-PBE0": 0.31, "HISS": 0.57}}, "stablest_of_these_charges_at_the_conduction_edge,_before_any_hop": {"r²SCAN": "+1", "HSE06": "+1", "DD-PBE0": "+1", "HISS": "+1"}, "those_methods_agree_on_it": true, "formation_energy_of_this_site's_bare_vacancy,_before_any_settling_elsewhere,_by_charge_eV": {"+2": {"r²SCAN": 4.07, "HSE06": 4.52, "DD-PBE0": 5.59, "HISS": 5.74, "HSE06, relaxed": 4.6}, "0": {"r²SCAN": 3.55, "HSE06": 3.34, "DD-PBE0": 3.42, "HISS": 3.72, "HSE06, relaxed": 3.35}}, "if_it_parts_into_that_vacancy_and_a_distant_ion": {"added_ions_compared_in_this_cell": 2, "formation_energy_of_the_lowest_at_−1_eV": {"r²SCAN": -3.6, "HSE06": -3.6, "DD-PBE0": -4.12, "HISS": -4.18, "HSE06, relaxed": -3.63}, "its_sum_with_the_neutral_vacancy's_eV": {"r²SCAN": -0.04, "HSE06": -0.26, "DD-PBE0": -0.7, "HISS": -0.45, "HSE06, relaxed": -0.29}, "that_sum_over_the_searched_form_at_−1_eV": {"r²SCAN": -0.88, "HSE06": -0.89, "DD-PBE0": -0.88, "HISS": -0.89, "HSE06, relaxed": -0.89}, "level_(+1/−1)_with_that_sum,_from_the_conduction_edge_eV": {"r²SCAN": 0.57, "HSE06": 0.3, "DD-PBE0": -0.13, "HISS": 0.13}}, "notes": ["At charge +1, this is the form into which it settled while its hops were searched, 0.65 eV under the first search's lowest in r²SCAN. ", "At charge −1 the ion lies 2.0 Å from its site, so that form may be better seen as an added ion near a neutral vacancy.", "At charge +1, relaxing in HSE06 led to another structure, with a move of 0.6 Å, so that has no value.", "At charge +1, it settled outside the places or the bonding that were searched, and the values are for where it went.", "In r²SCAN, HSE06, DD-PBE0 and HISS it's a shallow donor here, unless the ion can leave its site behind, and this form at −1 is at most metastable."], "note_on_the_runs": "A run of rough relaxations has up to four, with the time of all and the steps of the longest.", "run_times": ["rough r²SCAN relaxations of a search, in our DFT code, 36 runs (168 atoms): 113 to 2,109 s each on 4 vCPUs (AMD EPYC, Intel Xeon).", "relaxations with a learned potential, and not DFT (168 atoms): 6 s on one shared H100.", "r²SCAN relaxation and single point, in our DFT code, 6 runs (168 atoms): 163 to 672 s each on 8 vCPUs (AMD EPYC, Intel Xeon).", "single points in HSE06, DD-PBE0, HISS, with the search for lower states, in our DFT code, 3 runs (168 atoms): 39 to 42 s each on one H100.", "HSE06 relaxation and single point, in our DFT code, 3 runs (168 atoms): 23 to 25 s each on one H100.", "r²SCAN force constants by finite differences, in our DFT code, 4 runs (168 atoms): 171 to 500 s each on 8 vCPUs (AMD EPYC, Intel Xeon).", "the molecule F₂ in each method, with its modes, in our DFT code (2 atoms): 341 s on 8 vCPUs (Intel Xeon).", "the molecule O₂ in each method, in our DFT code (2 atoms): 68 s on one H200.", "rough r²SCAN relaxations of a search, in our DFT code (168 atoms): 55 s on 8 vCPUs (AMD EPYC).", "single points in HSE06, DD-PBE0, HISS, with the search for lower states, in our DFT code (168 atoms): 39 s on one H200.", "HSE06 relaxation and single point, in our DFT code (168 atoms): 19 s on one H200.", "single points in r²SCAN, HSE06, DD-PBE0, HISS, with the search for lower states, in our DFT code (168 atoms): 130 s on one H200.", "single points in HSE06, with the search for lower states, in our DFT code (168 atoms): 36 s on one H200."]}